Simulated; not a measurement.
{"series": "dissociative adsorption, as the crystal changes (reaction: N₂H₄(g) → NH₂* + NH₂*; face: (10-10); cover of the other sites: none; site: two bonded surface atoms)", "what_changes": "the crystal", "about": "These values are gathered from the members' own records, and the series may have further members that aren't given here. A pair of members is compared in the methods that have both. The methods disagree on it if two put it in opposite orders, each by more than any stated margin, and it's otherwise too close to tell if one is within that margin. Signs are counted likewise. A percentage is null where the mean size is within the margin. Agreement between methods doesn't show that they're right.", "quantities": [{"quantity": "the barrier from the lowest earlier minimum on the surface to the saddle, in eV"}, {"quantity": "the largest rise on the whole way from the reactants to the products, any desorption included, in eV"}, {"quantity": "the saddle's energy from the gas, in eV"}, {"quantity": "the adsorption energy, in eV", "methods_and_checks": ["Plane-wave PAW DFT on slabs in the DFT code, with no zero-point terms. A learned potential proposed the structures, r²SCAN+rVV10 converged them, and any other method is a single point on those. This sort of step missed our check against measurements. Against 3 measured activation energies of hydrides' and HCl's sticking on Si(001) and Ge(001), with zero-point terms added and the lowest of our mechanisms for each, r²SCAN+rVV10 was off by 0.33 eV on average (98% of their mean size), and too low in each. On the same structures the error was 0.26 eV (77%) in HSE06-D3(BJ), 0.21 eV (62%) in rev-vdW-DF2, 0.19 eV (57%) in RPBE. An apparent activation energy of sticking is only a rough measure of the saddle's energy from the gas. RPBE has no dispersion term, so can put a state that dispersion binds, as it does a large adsorbed molecule, far too high. The methods' agreement is therefore also counted without it."], "members": [{"member": "AlN, at two bonded surface atoms (bare Al and bare N)", "note": "Its own record lists a doubt. In its lowest product a fragment is also bonded to a further atom of the surface, and other members may have missed such a form. Its reaction energy is for the product in which NH₂ goes to the N atom and NH₂ to the Al atom, and its other values are for a path on which NH₂ goes to the Al atom and NH₂ to the N atom.", "r²SCAN+rVV10": -2.71, "HSE06-D3(BJ)": -2.68, "rev-vdW-DF2": -2.55, "RPBE": -1.8}, {"member": "GaN, at two bonded surface atoms (bare Ga and bare N)", "note": "Its own record lists a doubt.", "r²SCAN+rVV10": -2.18, "HSE06-D3(BJ)": -2.11, "rev-vdW-DF2": -2.01, "RPBE": -1.23, "ωB97M-V": -2.11}, {"member": "InN, at two bonded surface atoms (bare In and bare N)", "note": "In its lowest product a fragment is also bonded to a further atom of the surface, and other members may have missed such a form.", "r²SCAN+rVV10": -1.92, "HSE06-D3(BJ)": -1.81, "rev-vdW-DF2": -1.74, "RPBE": -1.03}], "agreement": {"margin": 0.03, "all methods but RPBE": {"on_each_member's_sign": {"agree": 3, "disagree": 0}, "on_each_pair's_order": {"agree": 3, "disagree": 0}}, "all methods": {"on_each_member's_sign": {"agree": 3, "disagree": 0}, "on_each_pair's_order": {"agree": 3, "disagree": 0}}, "HSE06-D3(BJ) against r²SCAN+rVV10": {"on_each_member's_sign": {"agree": 3, "disagree": 0}, "on_each_pair's_order": {"agree": 3, "disagree": 0}, "mean_difference": 0.07, "mean_absolute_difference_as_percent_of_the_mean_size": 3.1, "mean_absolute_difference_in_changes_between_members_as_percent_of_their_mean_size": 10.1}, "rev-vdW-DF2 against r²SCAN+rVV10": {"on_each_member's_sign": {"agree": 3, "disagree": 0}, "on_each_pair's_order": {"agree": 3, "disagree": 0}, "mean_difference": 0.17, "mean_absolute_difference_as_percent_of_the_mean_size": 7.5, "mean_absolute_difference_in_changes_between_members_as_percent_of_their_mean_size": 2.5}, "RPBE against r²SCAN+rVV10": {"on_each_member's_sign": {"agree": 3, "disagree": 0}, "on_each_pair's_order": {"agree": 3, "disagree": 0}, "mean_difference": 0.917, "mean_absolute_difference_as_percent_of_the_mean_size": 40.4, "mean_absolute_difference_in_changes_between_members_as_percent_of_their_mean_size": 7.6}}}, {"quantity": "the reaction energy, in eV", "methods_and_checks": ["Plane-wave PAW DFT on slabs in the DFT code, with no zero-point terms. A learned potential proposed the structures, r²SCAN+rVV10 converged them, and any other method is a single point on those. This sort of step missed our check against measurements. Against 3 measured activation energies of hydrides' and HCl's sticking on Si(001) and Ge(001), with zero-point terms added and the lowest of our mechanisms for each, r²SCAN+rVV10 was off by 0.33 eV on average (98% of their mean size), and too low in each. On the same structures the error was 0.26 eV (77%) in HSE06-D3(BJ), 0.21 eV (62%) in rev-vdW-DF2, 0.19 eV (57%) in RPBE. An apparent activation energy of sticking is only a rough measure of the saddle's energy from the gas. RPBE has no dispersion term, so can put a state that dispersion binds, as it does a large adsorbed molecule, far too high. The methods' agreement is therefore also counted without it."], "members": [{"member": "AlN, at two bonded surface atoms (bare Al and bare N)", "note": "Its own record lists a doubt. In its lowest product a fragment is also bonded to a further atom of the surface, and other members may have missed such a form. Its reaction energy is for the product in which NH₂ goes to the N atom and NH₂ to the Al atom, and its other values are for a path on which NH₂ goes to the Al atom and NH₂ to the N atom.", "r²SCAN+rVV10": -3.23, "HSE06-D3(BJ)": -3.17, "rev-vdW-DF2": -3.05, "RPBE": -2.42}, {"member": "GaN, at two bonded surface atoms (bare Ga and bare N)", "note": "Its own record lists a doubt.", "r²SCAN+rVV10": -2.53, "HSE06-D3(BJ)": -2.46, "rev-vdW-DF2": -2.35, "RPBE": -1.72, "ωB97M-V": -2.54}, {"member": "InN, at two bonded surface atoms (bare In and bare N)", "note": "In its lowest product a fragment is also bonded to a further atom of the surface, and other members may have missed such a form.", "r²SCAN+rVV10": -2.52, "HSE06-D3(BJ)": -2.35, "rev-vdW-DF2": -2.32, "RPBE": -1.71}], "agreement": {"margin": 0.03, "all methods but RPBE": {"on_each_member's_sign": {"agree": 3, "disagree": 0}, "on_each_pair's_order": {"agree": 2, "disagree": 0, "too_close_to_tell": 1}}, "all methods": {"on_each_member's_sign": {"agree": 3, "disagree": 0}, "on_each_pair's_order": {"agree": 2, "disagree": 0, "too_close_to_tell": 1}}, "HSE06-D3(BJ) against r²SCAN+rVV10": {"on_each_member's_sign": {"agree": 3, "disagree": 0}, "on_each_pair's_order": {"agree": 2, "disagree": 0, "too_close_to_tell": 1}, "mean_difference": 0.1, "mean_absolute_difference_as_percent_of_the_mean_size": 3.6, "mean_absolute_difference_in_changes_between_members_as_percent_of_their_mean_size": 15.5}, "rev-vdW-DF2 against r²SCAN+rVV10": {"on_each_member's_sign": {"agree": 3, "disagree": 0}, "on_each_pair's_order": {"agree": 2, "disagree": 0, "too_close_to_tell": 1}, "mean_difference": 0.187, "mean_absolute_difference_as_percent_of_the_mean_size": 6.8, "mean_absolute_difference_in_changes_between_members_as_percent_of_their_mean_size": 2.8}, "RPBE against r²SCAN+rVV10": {"on_each_member's_sign": {"agree": 3, "disagree": 0}, "on_each_pair's_order": {"agree": 2, "disagree": 0, "too_close_to_tell": 1}, "mean_difference": 0.81, "mean_absolute_difference_as_percent_of_the_mean_size": 29.3, "mean_absolute_difference_in_changes_between_members_as_percent_of_their_mean_size": 0.0}}}]}